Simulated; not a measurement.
{"formula": "SrCaZnSbP", "space_group": "Cmc2_1", "property": "Bader charges", "method": {"name": "r²SCAN+rVV10, with Bader's analysis of the density", "program": "our DFT code", "known_error": "In our tests on over 100 crystals, our DFT code's and VASP's mean charges of an element differed by 0.01 e in the median, and by about 0.3 e at most, in perchlorates, where our DFT code's match a calculation with all the electrons."}, "notes": ["A Bader charge is not an oxidation state: in a salt it's usually smaller, and in an alloy it also counts how the atoms share the space.", "Our own script averages the atoms' charges, and gives any maximum of the density on a bond between two like atoms of a non-metal or metalloid to those atoms.", "The values leave out spin–orbit coupling."], "caution": "The crystal's structure or ground state is in some doubt; see the notes after the results.", "values": {"mean_charges_e": {"Sr": 1.41, "Ca": 1.45, "Zn": 0.16, "Sb": -1.31, "P": -1.71}, "mean_basin_volumes_Å3": {"Sr": 19.6, "Ca": 15.2, "Zn": 18.8, "Sb": 46.1, "P": 35.7}}, "structure": {"cell": {"a": 4.272, "b": 17.81, "c": 7.123}, "sites": [["Sr", "4a", 0, 0.0093, 0], ["Ca", "4a", 0, 0.1915, 0.2372], ["Zn", "4a", 0, 0.3642, 0.0627], ["Sb", "4a", 0, 0.1708, 0.7522], ["P", "4a", 0, 0.4225, 0.7712]], "relaxed_in": "r²SCAN+rVV10", "starting_structure": "a calculated one from the Open Quantum Materials Database"}, "ground_state": {"method": "r²SCAN+rVV10", "program": "our DFT code", "energy_above_hull_meV_per_atom": 55, "magnetic_order": "none"}, "notes_on_the_results": {"notes": ["The remaining notes are on the crystal's structure and ground state.", "In r²SCAN+rVV10, a gap as narrow as this crystal's is often half the real one, or less."]}, "run_times": {"this_property": ["Our DFT code, r²SCAN+rVV10 single point with Bader charges (10 atoms, 162 k-points): 44 s on 4 vCPUs (AMD EPYC)."]}}